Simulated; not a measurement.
{"material": "amorphous Ta₇₉Ti₂₁ oxide", "family": "optical oxide films and glasses", "design": {"base": "Ta", "second": "Ti", "second_percent": 21, "third": null, "third_percent": 0, "fourth": null, "fourth_percent": 0}, "nominal_atomic_percent": {"O": 70.54, "Ta": 23.27, "Ti": 6.19}, "method": "The learned potential PET-MAD-S 1.6 cooled 6 melts of about 101 atoms (starting temperature 4100 to 4500 K) at 91 to 99 K/ps, with its pressure corrected to DFT's, to 45% of their starting temperature, and then to 300 K in a few ps. r²SCAN+rVV10 then relaxed each glass's atoms and volume at 0 K. Springs kept the hot anions from pairing. So fast a quench leaves more disorder than a real glass has, and the composition may really crystallise or unmix. VASP then calculated the cells in r²SCAN+rVV10 at one k-point, without spin. A cell counts as relaxed if no force is over 0.15 eV/Å. A learned potential proposes how the ions follow a strain or a field, and directions in which it slides are pinned. That can leave one cell's modulus a fifth too high. The moduli are Voigt's averages, an upper bound. Neighbours are counted within 1.32 times the cation's usual distance to its three nearest anions, and their means are over the cations. The mean bond length averages each kind of bond's median. The formation energy is from the elements' crystals and molecules, whose runs had their own cutoff and k-meshes, with no correction. The electrons' responses are plain r²SCAN's. The spectrum is of independent electrons on a finer mesh, with the empty bands raised by HSE06's shift. Tauc's line is fitted where α is 30,000 to 200,000 per cm, and no gap is given where it ends well below the cells' lowest transitions. The index is at 633 nm, from ε∞ in a finite field, with that spectrum's dispersion.", "check_against_measurements": {"summary": "Against measurements on dense films and bulk glasses of oxides and oxynitrides, this method's mean error, and its root-mean-square error in a change, were: density 1% low and 5% (45 cases); Young's modulus 18% low and 21% (29 cases); index 1% high and 3% (34 cases); dielectric constant κ 3% low and 37% (76 cases); Tauc gap 13% low and 23% (31 cases, and 1 with no value). Over amorphous materials of all sorts, they were 1% high and 2% for 50 bond lengths, and 1% high and 13% for 53 coordination numbers. No formation energy or thermal conductivity was compared.", "properties": {"density": {"bar": "met", "least_change_taken_as_resolved": "12%"}, "Young's modulus": {"bar": "missed, with an error in a change of 21% (23% among films), against a bar of 11% and 64% for predicting no change", "least_change_taken_as_resolved": "26%"}, "refractive index": {"bar": "missed, with an error in a change of 4.1% among films, against a bar of 3.5% and 19% for predicting no change", "least_change_taken_as_resolved": "7%"}, "dielectric constant κ": {"bar": "missed, with an error in a change of 37% (45% among films), against a bar of 15% and 90% for predicting no change", "least_change_taken_as_resolved": "57%"}, "Tauc gap": {"bar": "missed, with an error in a change of 23%, against a bar of 9% and 39% for predicting no change", "least_change_taken_as_resolved": "26%"}, "mean bond length": {"bar": "missed, with an error in a change of 2.7% among films, against a bar of 2% and 22% for predicting no change", "least_change_taken_as_resolved": "4%"}, "mean coordination number": {"bar": "missed, with an error in a change of 13% (15% among films), against a bar of 10% and 69% for predicting no change", "least_change_taken_as_resolved": "17%"}}}, "density_g_per_cm3": {"mean": 6.844, "standard_error": 0.114, "cells": 6}, "youngs_modulus_gpa": {"mean": 95.869, "standard_error": 6.126, "cells": 6}, "refractive_index": {"mean": 2.134, "standard_error": 0.032, "cells": 4}, "static_dielectric_constant": {"mean": 18.71, "standard_error": 1.086, "cells": 4}, "tauc_gap_ev": {"mean": 4.441, "standard_error": 0.056, "cells": 4}, "mean_coordination": {"mean": 5.587, "standard_error": 0.053, "cells": 6}, "mean_bond_length_angstrom": {"mean": 1.949, "standard_error": 0.006, "cells": 6}, "formation_energy_ev_per_atom": {"mean": -3.067, "standard_error": 0.008, "cells": 6}, "reuss_lower_bound_on_youngs_modulus_gpa": 86.538, "neighbours": {"O": {"Ta": {"number": 1.869, "median_distance_angstrom": 1.958}, "Ti": {"number": 0.462, "median_distance_angstrom": 1.913}}, "Ta": {"O": {"number": 5.648, "median_distance_angstrom": 1.958}}, "Ti": {"O": {"number": 5.351, "median_distance_angstrom": 1.913}}}, "spectrum": {"note": "Near and below the gap it includes the defect states that so fast a quench leaves.", "photon_energy_ev": [3.4, 3.9, 4.4, 4.9, 5.4, 5.9, 6.4, 6.9, 7.4], "epsilon_2": [0.0, 0.0, 0.018, 0.657, 2.401, 4.3, 5.409, 5.602, 5.355]}, "notes_on_the_results": {"remarks": ["HSE06's highest filled and lowest empty levels at Γ, which may be a defect's, lie 4.36, 4.49, 4.52, 4.50 eV apart in the cells. It puts the six levels on each side of the gap 1.16 eV further apart, on average, than r²SCAN does.", "Tauc's line is fitted to the cells' mean r²SCAN spectrum of independent electrons, raised by that much, where α is 30,000 to 200,000 cm⁻¹. α first reaches 10,000 cm⁻¹ at 4.60 eV and 100,000 cm⁻¹ at 5.05 eV.", "The cells' own indices are 2.149, 2.041, 2.193, 2.149, and those cells' mean density is 6.779 g/cm³."]}, "run_times": ["melt and quench on the learned potential PET-MAD-S 1.6 (with VASP's single points, to correct its pressure), 6 runs (98 to 102 atoms): 7,292 to 9,038 s each on 4 vCPUs (AMD EPYC).", "r²SCAN+rVV10 relaxation in VASP, 6 runs (98 to 102 atoms): 501 to 6,377 s each on 16 vCPUs (AMD EPYC, Intel Xeon).", "r²SCAN response to a field in VASP, 4 runs (98 to 102 atoms): 1,270 to 2,532 s each on 16 vCPUs (AMD EPYC, Intel Xeon).", "r²SCAN+rVV10 force constants in VASP, 4 runs (98 to 102 atoms): 548 to 680 s each on 16 vCPUs (AMD EPYC, Intel Xeon).", "r²SCAN+rVV10 elastic constants in VASP, 6 runs (98 to 102 atoms): 1,158 to 1,487 s each on 16 vCPUs (AMD EPYC, Intel Xeon).", "HSE06 levels in VASP, 4 runs (98 to 102 atoms): 323 to 544 s each on 16 vCPUs (AMD EPYC).", "r²SCAN optical spectrum in VASP, 4 runs (98 to 102 atoms): 634 to 1,005 s each on 16 vCPUs (AMD EPYC, Intel Xeon).", "r²SCAN response to a field in VASP (again, by damped steps, as the Born charges had missed their sum rule), 2 runs (102 atoms): 4,344 to 5,020 s each on 16 vCPUs (AMD EPYC)."]}